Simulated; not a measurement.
{"formula": "KAg2NiCl8", "space_group": "P-1", "property": "band gap", "method": {"name": "HSE06, without phonons or spin–orbit coupling", "program": "dft", "known_error": "In our tests HSE06 left no gap in two magnets that are measured to have one of about 1 eV or more."}, "notes": ["The calculation keeps the crystal's symmetry, so it could miss a gap that needs orbitals or charges to order, or atoms to pair.", "The remaining notes are on the crystal's structure and ground state.", "r²SCAN+U+rVV10 can choose the wrong magnetic order, or give one to a crystal that really has none."], "caution": "The crystal's structure or ground state is in some doubt; see the notes after the results.", "structure": {"cell": {"a": 5.645, "b": 5.691, "c": 9.62, "alpha": 81.73, "beta": 92.55, "gamma": 85.98}, "sites": [["K", "1a", 0, 0, 0], ["Ag", "2i", 0.4586, 0.5057, 0.2973], ["Ni", "1b", 0, 0, 0.5], ["Cl", "2i", 0.2026, 0.7686, 0.711], ["Cl", "2i", 0.3158, 0.2541, 0.4922], ["Cl", "2i", 0.1304, 0.7934, 0.3118], ["Cl", "2i", 0.4544, 0.2554, 0.9116]], "relaxed_in": "r²SCAN+U+rVV10 (U = 2.4 eV on Ni)", "starting_structure": "a calculated one from the Alexandria database"}, "values": {"band_gap_eV": 0.0, "sizes_of_the_largest_moments_within_atomic_spheres_μB": {"Ni": 1.67, "Ag": 0.15}}, "ground_state": {"method": "r²SCAN+U+rVV10", "program": "dft", "energy_above_hull_meV_per_atom": 92, "band_gap_eV": 0.0, "magnetic_order": "antiferromagnetic", "kind_of_order_is_decided_in_this_method": false}, "notes_on_the_results": {"notes": ["The remaining notes are on the crystal's structure and ground state.", "The crystal's relaxation moved far from the starting structure.", "The magnetic order is undecided, since the lowest states are too close to rank with confidence.", "The crystal comes out as a metal with its U, which suits insulators: a U favours moments, and an order of charges or orbitals that would open a gap can be missed."]}, "run_times": {"this_property": ["HSE06 single point with band energies, 2 runs (24 atoms, 20 k-points, bands at 10 k-points, spin-polarised): 83 to 98 s each on 32 vCPUs (Intel Xeon).", "PBEsol+U single point, 2 runs (24 atoms, 6 k-points, spin-polarised): 14 to 25 s each on 4 vCPUs (Intel Xeon).", "PBEsol+U search for the lowest filling of the orbitals (24 atoms, 6 k-points, spin-polarised, light settings): 21 s on 4 vCPUs (Intel Xeon).", "Together these used 1.7 vCPU-hours."]}}